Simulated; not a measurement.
{"material": "amorphous SiO₂/largely crystalline HfO₂ with an oxide layer of 50% Ge and 50% Pm", "family": "dipole layers between amorphous silica and largely crystalline hafnia", "design": {"dopant": "Pm", "codopant": "Ge", "share": 50}, "added_cations_1e14_per_cm2": {"Ge": 3.63, "Pm": 3.63}, "method": "Learned potentials made this structure. NEP89 quenched the two films, and PET-MAD relaxed them, and then, with every mass set to 25 u, melted the middle of the stack at 5000 K, held it at 3200 K for 4.5 ps, cooled it to 1400 K in 9 ps and then to 100 K, and relaxed it. r²SCAN in our DFT code at 500 eV (PAW, Γ point, dipole correction) then relaxed it for up to 12 steps, towards 0.12 eV/Å. Atoms tagged 0 stayed where the potentials put them, and those tagged 2 moved as one body. The undoped stacks' and crystalline oxides' values were calculated beforehand in our DFT code, with the same PAW files. A threshold shift is the vacuum step of a blank, which is the same stack with a layer of HfO₂, less this stack's. The learned potential is poor for open 4f shells, so it melted La in place of Pm, and only the DFT relaxation tells the two apart. There Pm is trivalent, with its 4f electrons held in the core, so their levels are left out of the gap.", "check_against_measurements": "This method missed its check: for six elements, differences between mean shifts were 0.32 V off, where 0.25 was allowed and predicting no change gives 0.44. That supports a large change's direction, and not its size. The other quantities are unchecked. No measured shift was compared for Ge. No measured shift was compared for Pm.", "limits": "There is no silicon channel, gate metal or fixed charge, and the layer was put at the interface by hand. The potentials have no explicit long-range electrostatics. PET-MAD's energies favour large dipoles more than r²SCAN's do, so it probably exaggerates differences between layers. The slab's free faces can set its gap. The melt's height is fixed by an assumed volume for each oxide, which the added thickness mostly repeats.", "note": "This is one small glass. Its step scatters from glass to glass by 0.6 to 1.2 V, depending on the layer, so only the mean of many is a prediction. A state's shares are as our DFT code divides it among the atoms, and another division would give other shares.", "caution": "Some of these results are doubtful; see the notes after them.", "zero_of_the_shifts": "The blank only adds HfO₂ to HfO₂, which should shift nothing, yet its vacuum step lies 0.26 ± 0.05 V from that of the stack with no layer, for an unknown cause. So the zero of these shifts is unsure by about that much, and those from the blank were mostly more negative than the measured ones. This layer's mean shift is negative from the blank and positive from the stack with no layer, so the calculation doesn't show which way it moves a threshold.", "threshold_shift_of_all_cells_V": {"mean": -0.233, "standard_error": 0.072, "cells": 126, "mean_from_the_stack_with_no_layer": 0.036}, "r2SCAN": {"vacuum_step_hafnia_less_silica_eV": -2.085, "slab_gap_eV": 3.912, "highest_filled_state_shares": {"Si": 0.0, "O": 0.93, "Hf": 0.06, "Pm": 0.01, "Ge": 0.0}, "lowest_empty_state_shares": {"Si": 0.0, "O": 0.43, "Hf": 0.52, "Pm": 0.01, "Ge": 0.05}, "threshold_shift_V": 0.459, "largest_force_left_eV_per_angstrom": 0.053, "dopants": {"Ge": {"effective_coordination_number": 4.37, "oxygen_bond_angstrom": 1.79, "share_of_its_oxygens_on_Si": 0.24, "share_of_its_oxygens_on_Hf": 0.53}, "Pm": {"effective_coordination_number": 5.42, "oxygen_bond_angstrom": 2.355, "share_of_its_oxygens_on_Si": 0.23, "share_of_its_oxygens_on_Hf": 0.73}}, "Si_O_Si_bridges": 43, "oxygens_on_one_Si": 10, "O_O_bonds": 0}, "structure_from_the_learned_potentials": {"cell_angstrom": [10.5, 10.5, 29.0], "elements": "Si Si O O Si O O Si O Si Si Si O O O O Si Si O O O O Si O O O O O Si O Si O O O O O Si O Si O Si O O O O O O O O O Si O Si Si Si Si O Si O O O O O Si Si O O O O O O Si O O O O O O Hf O O O O O Hf O O Hf O Hf O O Hf O O O Hf Hf O Hf Hf O O Hf O O O O Hf Hf O Hf Hf Hf O O O O Hf O O O O O O O Hf O Hf Hf O O Hf O O O O Hf Hf Hf O Hf O O O Pm Ge O Pm Pm O Ge O O Ge O O O O O Pm O O O Ge O", "tags": "1001111011100101110100101010010110101001110001111110100011100001001110101122122121122222211111211212222112122221212111122211111121222121212111221111111111111111111111", "positions_angstrom": [[8.302, 2.275, 11.308], [10.06, 7.42, 6.137], [2.42, 7.739, 7.275], [3.696, 8.017, 9.55], [1.816, 2.328, 14.692], [0.614, 3.496, 9.257], [6.231, 5.561, 9.967], [6.4, 3.985, 6.683], [5.518, 10.168, 10.235], [2.427, 1.627, 11.788], [5.759, 0.111, 14.365], [7.18, 6.887, 5.831], [9.618, 8.591, 7.189], [3.898, 9.043, 11.937], [2.889, 2.609, 8.2], [0.777, 9.262, 9.613], [0.554, 3.574, 10.865], [7.503, 4.708, 9.449], [6.654, 5.325, 5.741], [0.253, 5.078, 11.378], [2.307, 5.9, 5.48], [6.117, 7.909, 5.1], [5.0, 5.069, 10.926], [0.992, 3.598, 6.674], [4.096, 4.223, 9.862], [8.722, 7.001, 5.271], [1.866, 7.534, 11.396], [6.251, 1.048, 8.247], [8.091, 9.01, 7.554], [5.419, 4.231, 12.217], [3.432, 8.661, 8.126], [1.855, 0.863, 10.481], [3.991, 1.249, 11.744], [0.709, 1.144, 8.121], [9.9, 2.528, 11.348], [4.889, 4.062, 7.253], [9.463, 6.05, 11.108], [2.571, 5.163, 7.954], [4.986, 8.916, 5.725], [0.523, 9.577, 12.306], [1.526, 0.095, 9.081], [9.833, 7.594, 10.985], [0.806, 8.001, 5.233], [0.138, 6.085, 6.898], [6.625, 2.439, 6.102], [4.863, 9.308, 14.774], [7.842, 0.946, 10.537], [6.921, 7.332, 13.95], [8.376, 5.211, 14.997], [8.822, 5.596, 9.696], [3.436, 7.725, 11.095], [2.778, 10.134, 8.118], [0.607, 8.574, 11.099], [1.266, 2.675, 8.008], [3.678, 4.028, 8.32], [6.469, 0.862, 6.623], [4.207, 6.381, 11.491], [4.815, 10.357, 11.659], [7.597, 3.442, 10.461], [7.447, 4.266, 7.883], [7.717, 10.283, 6.566], [4.834, 8.659, 7.331], [3.55, 8.438, 5.039], [6.851, 0.2, 9.512], [1.484, 5.181, 6.728], [7.299, 7.582, 7.316], [1.962, 3.172, 11.579], [7.774, 9.46, 9.048], [2.131, 1.265, 15.939], [5.354, 0.035, 5.698], [9.955, 0.654, 14.54], [2.321, 7.546, 5.661], [2.67, 9.668, 18.23], [0.335, 2.598, 17.666], [3.666, 4.356, 23.91], [6.112, 7.85, 23.958], [10.354, 7.804, 19.203], [6.431, 6.098, 22.146], [7.548, 0.85, 22.426], [2.982, 2.614, 18.2], [3.711, 6.095, 21.95], [5.96, 10.474, 12.76], [2.861, 7.852, 20.226], [8.965, 9.598, 21.949], [7.549, 4.349, 22.432], [8.919, 7.851, 23.907], [3.665, 0.851, 23.901], [2.3, 7.847, 22.428], [6.107, 0.846, 23.951], [1.32, 0.776, 17.898], [5.453, 9.175, 19.281], [0.688, 5.085, 16.641], [9.133, 9.525, 19.789], [7.756, 4.554, 20.265], [8.913, 0.852, 23.902], [7.821, 2.175, 12.876], [1.505, 8.039, 17.884], [10.213, 6.098, 23.535], [1.895, 7.628, 16.01], [2.3, 4.35, 22.432], [4.965, 9.596, 23.529], [6.43, 2.6, 22.144], [1.185, 9.599, 22.148], [1.455, 4.253, 18.315], [1.988, 1.358, 13.358], [6.11, 4.345, 23.961], [7.855, 9.584, 18.215], [8.959, 2.604, 21.95], [4.962, 6.097, 23.537], [2.297, 0.85, 22.43], [3.71, 2.606, 21.951], [9.539, 3.913, 16.049], [7.552, 7.848, 22.431], [3.777, 5.894, 19.85], [1.181, 6.098, 22.141], [8.52, 3.992, 17.694], [5.468, 3.854, 16.693], [7.872, 7.844, 20.31], [6.393, 0.569, 18.712], [8.917, 4.356, 23.907], [3.713, 9.596, 21.945], [1.18, 2.599, 22.14], [2.479, 1.06, 20.242], [0.484, 9.661, 17.076], [5.476, 6.281, 18.981], [7.837, 0.611, 20.322], [4.239, 2.291, 16.433], [6.934, 2.432, 18.647], [10.212, 9.598, 23.537], [9.096, 6.133, 19.804], [0.862, 7.846, 23.957], [0.856, 0.85, 23.959], [4.962, 2.599, 23.536], [2.53, 4.157, 20.272], [0.86, 4.346, 23.958], [0.014, 4.723, 19.566], [3.669, 7.849, 23.9], [3.718, 9.787, 19.912], [10.211, 2.599, 23.534], [6.686, 7.827, 18.346], [5.095, 0.746, 17.237], [6.596, 4.42, 18.409], [6.436, 9.597, 22.138], [8.959, 6.1, 21.949], [3.044, 3.416, 14.983], [9.156, 2.582, 19.541], [5.47, 7.639, 14.937], [8.076, 2.625, 15.409], [6.256, 4.015, 14.225], [0.86, 9.457, 14.534], [5.139, 1.593, 14.693], [3.745, 2.56, 19.991], [2.508, 6.051, 18.302], [4.349, 6.349, 14.636], [8.402, 1.274, 14.37], [4.883, 3.964, 19.673], [8.452, 5.838, 12.364], [0.501, 3.258, 14.672], [7.926, 6.262, 18.205], [6.027, 7.671, 16.567], [2.053, 5.749, 14.779], [10.076, 7.366, 14.273], [10.439, 0.469, 19.367], [4.889, 1.105, 20.003], [8.55, 6.641, 13.955], [7.287, 0.023, 14.905]]}, "structure_after_r2SCAN": {"cell_angstrom": [10.5, 10.5, 29.0], "elements": "Si Si O O Si O O Si O Si Si Si O O O O Si Si O O O O Si O O O O O Si O Si O O O O O Si O Si O Si O O O O O O O O O Si O Si Si Si Si O Si O O O O O Si Si O O O O O O Si O O O O O O Hf O O O O O Hf O O Hf O Hf O O Hf O O O Hf Hf O Hf Hf O O Hf O O O O Hf Hf O Hf Hf Hf O O O O Hf O O O O O O O Hf O Hf Hf O O Hf O O O O Hf Hf Hf O Hf O O O Pm Ge O Pm Pm O Ge O O Ge O O O O O Pm O O O Ge O", "tags": "1001111011100101110100101010010110101001110001111110100011100001001110101122122121122222211111211212222112122221212111122211111121222121212111221111111111111111111111", "positions_angstrom": [[8.284, 2.307, 11.288], [10.06, 7.42, 6.137], [2.42, 7.739, 7.275], [3.691, 8.012, 9.544], [1.704, 2.41, 14.6], [0.582, 3.507, 9.235], [6.215, 5.581, 9.953], [6.4, 3.985, 6.683], [5.507, 10.168, 10.222], [2.402, 1.662, 11.744], [5.7, 0.207, 14.329], [7.18, 6.887, 5.831], [9.618, 8.591, 7.189], [3.894, 9.048, 11.923], [2.889, 2.609, 8.2], [0.785, 9.26, 9.605], [0.516, 3.59, 10.84], [7.493, 4.75, 9.429], [6.654, 5.325, 5.741], [0.176, 5.087, 11.356], [2.307, 5.9, 5.48], [6.117, 7.909, 5.1], [4.998, 5.072, 10.922], [0.992, 3.598, 6.674], [4.102, 4.216, 9.859], [8.722, 7.001, 5.271], [1.863, 7.522, 11.383], [6.251, 1.048, 8.247], [8.091, 9.01, 7.554], [5.419, 4.245, 12.214], [3.432, 8.661, 8.126], [1.832, 0.876, 10.458], [3.963, 1.264, 11.712], [0.709, 1.144, 8.121], [9.886, 2.525, 11.342], [4.889, 4.062, 7.253], [9.42, 6.093, 11.059], [2.571, 5.163, 7.954], [4.986, 8.916, 5.725], [0.564, 9.573, 12.305], [1.523, 0.093, 9.069], [9.826, 7.628, 10.976], [0.806, 8.001, 5.233], [0.138, 6.085, 6.898], [6.625, 2.439, 6.102], [4.764, 9.446, 14.762], [7.811, 0.974, 10.537], [6.768, 7.522, 13.801], [8.164, 5.282, 14.886], [8.801, 5.663, 9.633], [3.434, 7.723, 11.088], [2.778, 10.134, 8.118], [0.621, 8.578, 11.089], [1.266, 2.675, 8.008], [3.678, 4.028, 8.32], [6.469, 0.862, 6.623], [4.198, 6.38, 11.483], [4.79, 10.373, 11.635], [7.619, 3.494, 10.447], [7.447, 4.266, 7.883], [7.717, 10.283, 6.566], [4.834, 8.659, 7.331], [3.55, 8.438, 5.039], [6.842, 0.201, 9.511], [1.484, 5.181, 6.728], [7.299, 7.582, 7.316], [1.948, 3.212, 11.515], [7.774, 9.467, 9.048], [2.023, 1.39, 15.873], [5.354, 0.035, 5.698], [9.92, 0.716, 14.501], [2.321, 7.546, 5.661], [2.557, 9.75, 18.115], [0.239, 2.693, 17.632], [3.638, 4.457, 23.772], [6.083, 7.951, 23.819], [10.278, 7.889, 19.079], [6.403, 6.199, 22.007], [7.52, 0.951, 22.287], [2.922, 2.737, 18.09], [3.682, 6.196, 21.811], [5.936, 10.522, 12.738], [2.814, 7.947, 20.108], [8.936, 9.699, 21.81], [7.52, 4.45, 22.293], [8.89, 7.951, 23.768], [3.637, 0.952, 23.762], [2.271, 7.948, 22.289], [6.078, 0.946, 23.812], [1.202, 0.848, 17.782], [5.378, 9.285, 19.126], [0.627, 5.168, 16.54], [9.058, 9.637, 19.648], [7.696, 4.64, 20.132], [8.884, 0.953, 23.764], [7.78, 2.233, 12.86], [1.415, 8.114, 17.756], [10.184, 6.199, 23.396], [1.743, 7.712, 15.871], [2.271, 4.45, 22.293], [4.936, 9.697, 23.391], [6.402, 2.701, 22.005], [1.156, 9.7, 22.009], [1.357, 4.33, 18.229], [1.93, 1.429, 13.302], [6.082, 4.446, 23.823], [7.782, 9.678, 18.082], [8.93, 2.704, 21.811], [4.934, 6.198, 23.399], [2.268, 0.951, 22.291], [3.681, 2.707, 21.812], [9.445, 4.067, 15.931], [7.523, 7.949, 22.292], [3.711, 5.997, 19.712], [1.152, 6.198, 22.002], [8.48, 4.111, 17.596], [5.419, 3.934, 16.536], [7.808, 7.942, 20.176], [6.333, 0.675, 18.573], [8.888, 4.457, 23.769], [3.684, 9.697, 21.806], [1.151, 2.7, 22.002], [2.43, 1.154, 20.11], [0.36, 9.734, 16.976], [5.415, 6.375, 18.857], [7.779, 0.724, 20.185], [4.13, 2.408, 16.335], [6.908, 2.531, 18.51], [10.183, 9.698, 23.398], [9.032, 6.223, 19.672], [0.833, 7.947, 23.819], [0.827, 0.951, 23.82], [4.933, 2.699, 23.398], [2.483, 4.27, 20.146], [0.831, 4.447, 23.819], [-0.075, 4.779, 19.488], [3.64, 7.95, 23.761], [3.652, 9.888, 19.769], [10.182, 2.7, 23.396], [6.615, 7.922, 18.214], [4.994, 0.876, 17.139], [6.538, 4.521, 18.273], [6.407, 9.698, 21.999], [8.93, 6.201, 21.81], [2.932, 3.519, 14.888], [9.049, 2.695, 19.402], [5.339, 7.759, 14.83], [8.056, 2.68, 15.37], [6.273, 3.878, 14.169], [0.596, 9.375, 14.503], [5.107, 1.716, 14.607], [3.705, 2.657, 19.859], [2.424, 6.149, 18.18], [4.163, 6.522, 14.555], [8.368, 1.316, 14.344], [4.828, 4.062, 19.524], [8.358, 5.91, 12.276], [0.397, 3.357, 14.571], [7.865, 6.366, 18.072], [5.943, 7.719, 16.445], [2.053, 5.779, 14.751], [9.82, 7.491, 14.243], [10.335, 0.605, 19.266], [4.841, 1.207, 19.876], [8.334, 6.726, 13.845], [7.214, 0.114, 14.909]]}, "notes_on_the_results": {"known_limit": "Where our DFT code holds a lanthanide's 4f shell in the core, it uses pslibrary's PAW files with an added f projector. That projector was set by agreement with VASP, so a repeat in VASP isn't wholly independent. "}, "run_times": ["melt and quench of 2 cells with the learned potential PET-MAD, 64 runs (166 atoms): 2,229 to 7,440 s each on 4 vCPUs (AMD EPYC, Intel Xeon).", "r²SCAN relaxation in our DFT code, 127 runs (166 atoms): 146 to 2,264 s each on 16 vCPUs (AMD EPYC, Intel Xeon).", "HSE06 single point in our DFT code, 4 runs (166 atoms): 524 to 1,050 s each on 16 vCPUs (AMD EPYC, Intel Xeon)."]}